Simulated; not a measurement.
{"formula": "C8H7FO2", "space_group": "P2_1/c", "property": "Bader charges", "method": {"name": "r²SCAN+rVV10, with Bader's analysis of the density", "program": "our DFT code", "known_error": "In our tests on over 100 crystals, our DFT code's and VASP's mean charges of an element differed by 0.01 e in the median, and by about 0.3 e at most, in perchlorates, where our DFT code's match a calculation with all the electrons."}, "notes": ["Sites are numbered by element in the order of the structure's list, and are given only where an element's atoms differ by 0.05 e or more.", "A Bader charge is not an oxidation state: in a salt it's usually smaller, and in an alloy it also counts how the atoms share the space.", "Our own script averages the atoms' charges, and gives any maximum of the density on a bond between two like atoms of a non-metal or metalloid to those atoms.", "The remaining notes are on the crystal's structure and ground state.", "In a crystal of molecules, the gap in r²SCAN+rVV10 was typically 35 to 45% narrower than by G₀W₀ in our tests."], "structure": {"cell": {"a": 3.673, "b": 14.034, "c": 13.419, "beta": 105.53}, "sites": [["C", "4e", 0.0341, 0.2338, 0.0823], ["C", "4e", 0.0748, 0.2023, 0.5037], ["C", "4e", 0.1274, 0.6398, 0.4466], ["C", "4e", 0.1468, 0.2357, 0.6857], ["C", "4e", 0.1817, 0.5716, 0.3662], ["C", "4e", 0.2228, 0.1113, 0.5296], ["C", "4e", 0.2919, 0.1457, 0.7122], ["C", "4e", 0.3253, 0.0861, 0.6324], ["H", "4e", 0.0886, 0.0378, 0.1714], ["H", "4e", 0.1226, 0.7058, 0.5962], ["H", "4e", 0.1199, 0.2168, 0.2468], ["H", "4e", 0.2552, 0.063, 0.4698], ["H", "4e", 0.2802, 0.6066, 0.3057], ["H", "4e", 0.3778, 0.516, 0.4037], ["H", "4e", 0.3779, 0.1216, 0.7916], ["O", "4e", 0.0272, 0.727, 0.0958], ["O", "4e", 0.2194, 0.6149, 0.5392], ["F", "4e", 0.4675, -0.0021, 0.6573]], "relaxed_in": "r²SCAN+rVV10", "starting_structure": "a measured one from the Crystallography Open Database"}, "values": {"mean_charges_e": {"C": 0.24, "H": 0.17, "O": -1.21, "F": -0.69}, "charges_of_unlike_sites_e": {"C1": -0.03, "C2": 0.63, "C3": 0.92, "C4": -0.03, "C5": -0.07, "C6": 0.04, "C7": 0.02, "C8": 0.45, "H1": 0.07, "H2": 0.64, "H3": 0.11, "H4": 0.11, "H5": 0.05, "H6": 0.09, "H7": 0.1}, "mean_basin_volumes_Å3": {"C": 9.5, "H": 5.4, "O": 17.6, "F": 16.1}}, "ground_state": {"method": "r²SCAN+rVV10", "program": "our DFT code", "energy_above_hull_meV_per_atom": 219, "magnetic_order": "none"}, "notes_on_the_results": {"notes": ["The remaining notes are on the crystal's structure and ground state.", "Its volume ends 5% smaller than in the measured structure from which it began. The calculation leaves out thermal and zero-point expansion."]}, "run_times": {"this_property": ["Our DFT code, r²SCAN+rVV10 single point with Bader charges (72 atoms, 56 k-points): 31 s on 16 vCPUs (Intel Xeon)."]}}